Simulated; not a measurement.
{"formula": "AgGa7", "space_group": "Fm-3m", "property": "Bader charges", "method": {"name": "r²SCAN, with Bader's analysis of the density", "program": "our DFT code", "known_error": "In our tests on over 100 crystals, our DFT code's and VASP's mean charges of an element differed by 0.01 e in the median, and by about 0.3 e at most, in perchlorates, where our DFT code's match a calculation with all the electrons."}, "notes": ["A Bader charge is not an oxidation state: in a salt it's usually smaller, and in an alloy it also counts how the atoms share the space.", "Our own script averages the atoms' charges, and gives any maximum of the density on a bond between two like atoms of a non-metal or metalloid to those atoms.", "Electrons between the atoms, as in an electride, count as an atom's unless the density has a maximum there."], "structure": {"cell": {"a": 8.255}, "sites": [["Ag", "4a", 0, 0, 0], ["Ga", "4b", 0.5, 0.5, 0.5], ["Ga", "24d", 0, 0.25, 0.25]], "relaxed_in": "r²SCAN", "starting_structure": "a calculated one from the Alexandria database"}, "values": {"mean_charges_e": {"Ag": -0.19, "Ga": 0.03}, "mean_basin_volumes_Å3": {"Ag": 18.7, "Ga": 17.4}}, "ground_state": {"method": "r²SCAN", "program": "our DFT code", "energy_above_hull_meV_per_atom": 127, "magnetic_order": "none"}, "run_times": {"this_property": ["Our DFT code, r²SCAN single point with Bader charges (8 atoms, 9×9×9 k-mesh): 11 s on 4 vCPUs (AMD EPYC)."]}}